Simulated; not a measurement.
{"formula": "Pb3RuO7", "space_group": "Cmmm", "property": "Bader charges", "method": {"name": "r²SCAN, with Bader's analysis of the density", "program": "our DFT code", "known_error": "In our tests on over 100 crystals, our DFT code's and VASP's mean charges of an element differed by 0.01 e in the median, and by about 0.3 e at most, in perchlorates, where our DFT code's match a calculation with all the electrons."}, "notes": ["Sites are numbered by element in the order of the structure's list, and are given only where an element's atoms differ by 0.05 e or more.", "A Bader charge is not an oxidation state: in a salt it's usually smaller, and in an alloy it also counts how the atoms share the space.", "Our own script averages the atoms' charges, and gives any maximum of the density on a bond between two like atoms of a non-metal or metalloid to those atoms.", "Electrons between the atoms, as in an electride, count as an atom's unless the density has a maximum there.", "The values leave out spin–orbit coupling.", "The remaining notes are on the crystal's structure and ground state.", "Without a U, r²SCAN can turn an insulating oxide or halide with moments into a metal.", "The magnetic orders were compared without spin–orbit coupling, which is strong on Ru, and can change which is lowest.", "r²SCAN can give a metal moments that are too large, or that the real one lacks, and can choose the wrong order."], "structure": {"cell": {"a": 7.685, "b": 10.806, "c": 3.687}, "sites": [["Pb", "2a", 0, 0, 0], ["Pb", "4f", 0.25, 0.25, 0.5], ["Ru", "2b", 0.5, 0, 0], ["O", "2c", 0.5, 0, 0.5], ["O", "4j", 0, 0.1601, 0.5], ["O", "8p", 0.1897, 0.373, 0]], "relaxed_in": "r²SCAN", "starting_structure": "a calculated one from the Alexandria database"}, "values": {"mean_charges_e": {"Pb": 1.79, "Ru": 2.08, "O": -1.06}, "charges_of_unlike_sites_e": {"Pb1": 1.46, "Pb2": 1.96, "O1": -0.94, "O2": -1.12, "O3": -1.07}, "mean_basin_volumes_Å3": {"Pb": 17.3, "Ru": 10.1, "O": 13.0}}, "ground_state": {"method": "r²SCAN", "program": "our DFT code", "energy_above_hull_meV_per_atom": 21, "magnetic_order": "antiferromagnetic"}, "run_times": {"this_property": ["Our DFT code, r²SCAN single point with Bader charges (22 atoms, 320 k-points, spin-polarised): 40 s on 16 vCPUs (AMD EPYC)."]}}